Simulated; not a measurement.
{"formula": "Ni6Be5B", "space_group": "Cmmm", "property": "Bader charges", "method": {"name": "r²SCAN, with Bader's analysis of the density", "program": "our DFT code", "known_error": "In our tests on over 100 crystals, our DFT code's and VASP's mean charges of an element differed by 0.01 e in the median, and by about 0.3 e at most, in perchlorates, where our DFT code's match a calculation with all the electrons."}, "notes": ["Sites are numbered by element in the order of the structure's list, and are given only where an element's atoms differ by 0.05 e or more.", "A Bader charge is not an oxidation state: in a salt it's usually smaller, and in an alloy it also counts how the atoms share the space.", "Our own script averages the atoms' charges, and gives any maximum of the density on a bond between two like atoms of a non-metal or metalloid to those atoms.", "Electrons between the atoms, as in an electride, count as an atom's unless the density has a maximum there."], "caution": "The crystal's structure or ground state is in some doubt; see the notes after the results.", "values": {"mean_charges_e": {"Ni": -1.26, "Be": 1.57, "B": -0.29}, "charges_of_unlike_sites_e": {"Ni1": -0.96, "Ni2": -1.4}, "mean_basin_volumes_Å3": {"Ni": 14.1, "Be": 1.9, "B": 7.9}}, "structure": {"cell": {"a": 3.639, "b": 10.914, "c": 5.139}, "sites": [["Ni", "4k", 0, 0, 0.2597], ["Ni", "8n", 0, 0.3386, 0.2549], ["Be", "2b", 0.5, 0, 0], ["Be", "4i", 0, 0.169, 0], ["Be", "4j", 0, 0.1717, 0.5], ["B", "2c", 0.5, 0, 0.5]], "relaxed_in": "r²SCAN", "starting_structure": "a calculated one from the Alexandria database"}, "ground_state": {"method": "r²SCAN", "program": "our DFT code", "energy_above_hull_meV_per_atom": 35, "magnetic_order": "ferromagnetic", "kind_of_order_is_decided_in_this_method": false}, "notes_on_the_results": {"notes": ["The remaining notes are on the crystal's structure and ground state.", "The magnetic order is undecided, since the lowest states are too close to rank with confidence. DFT often gives a metal weak moments that the real one lacks, so this one's may not be real."]}, "run_times": {"this_property": ["Our DFT code, r²SCAN single point with Bader charges (12 atoms, 900 k-points, spin-polarised): 63 s on 16 vCPUs (Intel Xeon)."]}}